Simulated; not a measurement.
{"formula": "Cu3ZnSi", "space_group": "R-3m", "property": "electric field gradients and quadrupole couplings", "method": {"name": "r²SCAN", "program": "dft", "known_error": "In our tests on 74 crystals, 83 quadrupole couplings of various elements lay typically 10% from the measured ones, and within 25% four times in five, though small ones can be far off."}, "notes": ["The gradients are for atoms at rest. Vzz is the tensor's principal value of largest size. A coupling is the size of eQVzz/h, for the isotope's tabulated quadrupole moment Q (Stone, IAEA, INDC(NDS)-0833, 2021)."], "caution": "Some of these results are doubtful; see the notes after them.", "values": {"sites": {"Cu": {"Vzz_1e21_V_per_m2": -1.94, "asymmetry": 0.43, "Vzz_axis": "at 40° to its shortest bond (to Si)", "isotope": "63Cu", "quadrupole_coupling_size_MHz": 10.3, "highest_NQR_line_MHz": 5.32}, "Zn": {"Vzz_1e21_V_per_m2": 6.11, "asymmetry": 0.0, "isotope": "67Zn", "quadrupole_coupling_size_MHz": 18.0, "highest_NQR_line_MHz": 5.41}, "Si": {"Vzz_1e21_V_per_m2": -5.57, "asymmetry": 0.0}}}, "structure": {"cell": {"a": 5.065, "c": 17.951}, "sites": [["Cu", "18h", 0.1645, 0.8355, 0.4384], ["Zn", "6c", 0, 0, 0.1126], ["Si", "6c", 0, 0, 0.3314]], "relaxed_in": "r²SCAN", "starting_structure": "a calculated one from the Alexandria database"}, "ground_state": {"method": "r²SCAN", "program": "dft", "energy_above_hull_meV_per_atom": 77, "magnetic_order": "none"}, "notes_on_the_results": {"notes": ["By Löwdin's projections, Cu's d orbitals hold 9.76 electrons, and dxy + dx²−y² − (dxz + dyz)/2 − dz² is 0.00, with z along the axis of Vzz. These counts move charge from anions to cations, so they compare only between sites with like neighbours, and to about 0.03 electron. A positive imbalance makes Vzz more positive, but uneven p orbitals, which aren't counted, often outweigh it.", "At Zn and Si, a coarser mesh of k-points may change the gradient by up to a quarter, or by 0.04 × 10²¹ V/m² where it is small."]}, "run_times": {"this_property": ["r²SCAN single point with electric field gradients, 2 runs (10 atoms): 9 s (1,600 k-points) and 20 s (3,584 k-points) on 16 vCPUs (AMD EPYC).", "r²SCAN single point (10 atoms, 700 k-points): 25 s on 4 vCPUs (AMD EPYC).", "Together these used 9.4 vCPU-minutes."]}}